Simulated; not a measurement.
{"formula": "LaPd2", "space_group": "Cmcm", "property": "plasma frequency and Fermi velocity", "method": {"name": "r²SCAN", "program": "The DFT code and BoltzTraP2 26.3.1", "known_error": "In our tests on 28 metals, its plasma frequencies missed the measured ones by 13% in the median and were mostly too high, most of all in the magnets Fe and FeSn, at 1.7 and 2.6 times the measured."}, "notes": ["BoltzTraP2 interpolated the bands from 700 irreducible k-points. The sums over the Fermi surface are at 300 K, without spin–orbit coupling. The plasma frequency is Drude's, unscreened. All electrons are taken to have one mean free path λ, which isn't calculated. Correlations that make electrons heavier are left out."], "caution": "The crystal's structure or ground state is in some doubt; see the notes after the results.", "structure": {"cell": {"a": 4.317, "b": 10.148, "c": 5.811}, "sites": [["La", "4c", 0, 0.322, 0.25], ["Pd", "4a", 0, 0, 0], ["Pd", "4c", 0, 0.6093, 0.25]], "relaxed_in": "r²SCAN", "starting_structure": "a calculated one from the Alexandria database"}, "values": {"plasma_frequency_eV": 3.54, "rms_fermi_velocity_1e5_m_per_s": 5.0, "resistivity_times_mean_free_path_1e-16_ohm_m2": 21.6, "lowest_plasma_frequency_eV": 2.81, "highest_plasma_frequency_eV": 4.23, "resistivity_times_mean_free_path_along_best_axis_1e-16_ohm_m2": 16.1, "resistivity_times_mean_free_path_along_worst_axis_1e-16_ohm_m2": 30.7}, "ground_state": {"method": "r²SCAN", "program": "dft", "energy_above_hull_meV_per_atom": 22, "magnetic_order": "none"}, "notes_on_the_results": {"notes": ["The plasma frequency is 4.23 eV along c, 3.42 along a and 2.81 along b, with a root mean square of 3.54. On their own k-mesh, these sums have 0.41 states per eV and atom at the Fermi level.", "The resistivity times λ is 16.1 × 10⁻¹⁶ Ω m² along c, 22.7 along a and 30.7 along b, with a harmonic mean of 21.6.", "The remaining notes are on the crystal's structure and ground state.", "Learned potentials relaxed some other structures of this formula and put them higher, and DFT didn't calculate them, so one may still be lower."]}, "run_times": {"this_property": ["r²SCAN single point with band energies (6 atoms, 384 k-points, bands at 120 k-points): 20 s on 4 vCPUs (AMD EPYC).", "r²SCAN single point with band energies, 4 runs (6 atoms, 384 k-points): from 11 s (bands at 280 k-points) to 17 s (bands at 700 k-points) on 16 vCPUs (AMD EPYC), summing to 51 s.", "BoltzTraP2, band interpolation and Boltzmann transport, 3 runs (6 atoms, 3 bands): from 5 s (120 irreducible k-points) to 6 s (280 irreducible k-points) on 4 vCPUs (AMD EPYC), summing to 16 s.", "Together these used 16 vCPU-minutes."]}}